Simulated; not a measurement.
{"formula": "BaAuZn2Ga", "space_group": "I4mm", "property": "optical response and colour of a metal", "method": {"name": "r²SCAN", "program": "dft", "known_error": "In our tests on 21 metals, its reflectance near 633 nm missed the measured one by 4 percentage points in the median, but by 19 to 28 in copper, TiN and AuAl₂, and in an earlier test by 38 in VN."}, "notes": ["The spectrum is that of independent particles, without local fields or spin–orbit coupling. The free electrons' damping isn't calculated, but taken as 0.1 eV. The transitions between bands are smeared by 0.1 eV, and their lifetimes, which would smooth peaks and dips, are left out.", "A reflectance is a flat surface's at normal incidence, and the colour is that of its mirror reflection in daylight. They and ε are means over polarisations. The film is free-standing and has that mean ε, and the sunlight is AM1.5G. The sphere is far smaller than the wavelength, and a value for a range is a mean over photon energy. The dip is the lowest clear local minimum from 390 to 750 nm, and its place is only rough.", "r²SCAN puts the filled d bands of Au too high, so any transitions from them begin too low, in a true metal by some tenths of an eV.", "The lowest plasmon is taken as the first energy at which ε₁ rises through zero with an ε₂ under 2, or under 5 if that zero is sharp. The strongest peak of energy loss can lie far higher. Over 8 eV ε₁ often grazes zero, so the plasmon can be many eV wide, and another zero could have counted. Its energy hasn't been tested against measurement."], "values": {"unscreened_plasma_energy_of_free_electrons_eV": 4.18, "least_unscreened_plasma_energy_over_polarisations_eV": 4.09, "polarisation_of_plasmon_and_onset": "none, as they are those of the mean ε", "lowest_plasmon_eV": 10.31, "interband_onset_eV": null, "reflectance_percent": {"450 nm": 64, "550 nm": 67, "633 nm": 65, "650 nm": 64}, "permittivity_at_633_nm": {"ε1": -7.6, "ε2": 28}, "dip_in_reflectance": {"wavelength_nm": 720, "reflectance_percent": 61}, "interband_ε2": {"0.5 eV": 20, "0.75 eV": 31, "1 eV": 39, "1.25 eV": 44, "1.5 eV": 31, "2 eV": 26, "3 eV": 8.3, "5 eV": 5.1}, "plasmonic_quality_−ε1/ε2_at_633_nm": 0.27, "colour_CIELAB": {"L*": 85, "a*": -1, "b*": 3, "C*": 3}, "sunlight_absorbed_by_an_opaque_piece_percent": 36, "daylight_through_a_10_nm_film_percent": 21, "width_of_hyperbolic_range_eV": 0.0, "absorption_of_a_small_sphere_in_water_um2_per_um3": {"400 to 700 nm": 18, "700 to 1350 nm": 4.1}, "mean_interband_ε2_from_800_to_2500_nm": 34}, "structure": {"cell": {"a": 4.58, "c": 10.596}, "sites": [["Ba", "2a", 0, 0, 0], ["Au", "2a", 0, 0, 0.3758], ["Zn", "4b", 0, 0.5, 0.2442], ["Ga", "2a", 0, 0, 0.6296]], "relaxed_in": "r²SCAN", "starting_structure": "a calculated one from the Open Quantum Materials Database"}, "ground_state": {"method": "r²SCAN", "program": "dft", "energy_above_hull_meV_per_atom": 37, "magnetic_order": "none"}, "notes_on_the_results": {"notes": ["The free electrons' plasma energy is 4.18 eV (4.1 across c and 4.3 along c). The mean ε₁ first rises through zero at 0.65 eV, but with an ε₂ of 29 that is too damped to count as a plasmon. The lowest zero that is sharp, or has little loss, is the plasmon at 10.31 eV.", "Up to 8 eV, the mean ε₂ of the transitions between bands has a local peak of 44 at 1.2 eV. It is already over 1 at 0.3 eV, the lowest energy that is looked at, so no onset is given. A clear window, in which it stays under 1 just above the plasmon, is looked for only where the plasmon lies under 5 eV.", "The absorption of a small sphere of it in water has no strong, clear peak between 0.5 and 5 eV, but rises to 96 μm² per μm³ by 5 eV. The sphere's plasmon needs ε₁ near −3.5 and a small ε₂.", "From 1.69 eV to 1.84 eV, ε₁ is negative for one polarisation and positive for another, and that is the widest of several such stretches. But to count as hyperbolic it has to be larger in size than ε₂ in both, and no such range is 0.05 eV wide. Within that stretch it comes nearest at 1.76 eV, where ε is 1.4 + 28i across c and −12 + 22i along c."]}, "run_times": {"this_property": ["r²SCAN single point with independent-particle optics (5 atoms, 512 k-points, 72 bands, k·p interpolation between the k-points): 57 s on 4 vCPUs (AMD EPYC)."]}}